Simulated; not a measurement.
{"formula": "Hf4NiIr3", "space_group": "I4/mmm", "property": "relaxed structure and formation energy", "method": {"name": "r²SCAN", "program": "dft", "known_error": "On magnetic metals in our tests, it missed measured formation enthalpies by 0.08 eV per atom and volumes by 2% on average. Its competing phases and elements may have used any of our builds. Put on one zero, their energies agreed within 0.13 meV per atom in nine of ten, but about one magnetic run in fifty ended in another state."}, "notes": ["A learned potential took the relaxation's first steps, and DFT finished it. No distortion of lower symmetry was looked for, except any that an order of spins or orbitals brings, so the crystal may be unstable against one.", "The values with spin–orbit coupling rest on a further run, with no atom moved and the spins started along c. All the others leave it out.", "The hull is built from a list of measured and predicted phases of these elements, in the same method. Most of those were relaxed by a learned potential and then loosely by DFT, which in a few left the potential's cell as it was.", "In our tests the cohesive energies of 22 transition metals missed by 0.4 eV per atom on average, and a compound carries its elements' errors in proportion.", "The states at the Fermi level are averaged over about 0.1 eV.", "A label such as Ir1 counts that element's sites, in the structure's order.", "The formation energy is relative to hcp Hf, ferromagnetic fcc Ni and fcc Ir.", "Our list of phases has no other structure of this formula, so none was compared."], "caution": "Some of these results are doubtful; see the notes after them.", "values": {"formation_energy_eV_per_atom": -0.841, "energy_above_hull_meV_per_atom": 75, "cohesive_energy_eV_per_atom": 7.28, "band_gap_eV": 0.0, "states_at_fermi_level_per_eV_per_atom": 0.74, "unenhanced_sommerfeld_coefficient_mJ_per_K2_per_mol_of_atoms": 1.74, "density_g_per_cm3": 16.26, "volume_Å3_per_atom": 17.22, "magnetic_order": "ferromagnetic", "kind_of_order_is_decided_in_this_method": false, "net_moment_μB_per_formula_unit": 0.34, "formation_energy_with_spin_orbit_eV_per_atom": -0.847, "band_gap_with_spin_orbit_eV": 0.0, "dimensions_of_bonding": 3, "is_polar": false, "nearest_neighbours_Å": {"Hf–Ir": 2.72, "Hf–Ni": 2.8}, "neighbours": {"Hf": "6 Ir (2 at 2.72, 2 at 2.80 and 2 at 2.96 Å), 2 Ni at 2.80 Å and 6 Hf (1 at 3.23, 4 at 3.24 and 1 at 3.34 Å)", "Ni": "8 Hf at 2.80 Å and 6 Ir (2 at 3.07 and 4 at 3.24 Å)", "Ir1": "8 Hf at 2.80 Å and 4 Ni at 3.24 Å", "Ir2": "8 Hf (4 at 2.72 and 4 at 2.96 Å), 1 Ni at 3.07 Å and 4 Ir at 3.27 Å"}, "lowest_mixture_of_other_formulas": [{"formula": "HfIr", "space_group": "Cmcm", "share_of_atoms": 0.5, "formation_energy_eV_per_atom": -1.053, "structure_is_by_analogy": true}, {"formula": "Hf2NiIr", "space_group": "P2_1/m", "share_of_atoms": 0.5, "formation_energy_eV_per_atom": -0.779, "structure_is_by_analogy": true}], "energy_above_that_mixture_meV_per_atom": 75}, "structure": {"cell": {"a": 4.582, "c": 13.123}, "sites": [["Hf", "8g", 0, 0.5, 0.1229], ["Ni", "2a", 0, 0, 0], ["Ir", "2b", 0, 0, 0.5], ["Ir", "4e", 0, 0, 0.234]], "relaxed_in": "r²SCAN", "before_relaxation": {"source": "a calculated one from the Alexandria database", "space_group": "I4/mmm", "cell": {"a": 4.606, "c": 13.145}, "sites": [["Hf", "8g", 0, 0.5, 0.1231], ["Ni", "2a", 0, 0, 0], ["Ir", "2b", 0, 0, 0.5], ["Ir", "4e", 0, 0, 0.2366]]}}, "notes_on_the_results": {"notes": ["The magnetic order is undecided, since the lowest states are too close to rank with confidence. DFT often gives a metal weak moments that the real one lacks, so this one's may not be real.", "Its states at the Fermi level have no value with spin–orbit coupling, since the ground state and the further runs with it and without it don't all have the same net moment, which may or may not be the coupling's doing."]}, "run_times": {"relaxation_and_ground_state": ["The learned potential PET-OMat, first guess at the structure, which DFT may not use (8 atoms): 7 s on 4 vCPUs (Intel Xeon).", "r²SCAN single point, 8 runs: from 10 s (8 atoms, 243 k-points, light settings) to 72 s (8 atoms, 800 k-points, spin-polarised) on 4 vCPUs, summing to 4.3 min.", "r²SCAN single point, 3 runs (16 atoms, spin-polarised): from 29 s (128 k-points, light settings) to 2.1 min (400 k-points) on 16 vCPUs, summing to 3.2 min.", "r²SCAN relaxation, 2 runs (spin-polarised): 26 s (8 atoms, 256 k-points, 6 steps) and 26 s (16 atoms, 128 k-points, 5 steps) on 16 vCPUs.", "r²SCAN single point with band energies (8 atoms, 800 k-points, bands at 153 k-points, spin-polarised): 27 s on 16 vCPUs (Intel Xeon).", "r²SCAN single point with density of states, 2 runs (8 atoms, 147 k-points, 1,176-point k-mesh for the density of states, spin-polarised): 13 to 23 s each on 16 vCPUs (Intel Xeon).", "r²SCAN+SOC single point with density of states (8 atoms, 147 k-points, 1,176-point k-mesh for the density of states): 23 s on 16 vCPUs (AMD EPYC).", "Together these used 1.8 vCPU-hours."]}}